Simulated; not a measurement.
{"formula": "C17H12N2O4", "space_group": "P-1", "property": "relaxed structure and formation energy", "method": {"name": "r²SCAN+rVV10", "program": "dft", "known_error": "On molecular and organic crystals with hydrogen in our tests, none with a Hubbard U, it put 14 formation energies 0.1 eV per atom below their measured enthalpies, and made volumes 5% too small, on average. Its competing phases and elements may have used any of our builds. Put on one zero, their energies agreed within 0.13 meV per atom in nine of ten, but about one magnetic run in fifty ended in another state."}, "notes": ["The hull is built from a list of measured and predicted phases of these elements, in the same method. Most of those were relaxed by a learned potential and then loosely by DFT, which in a few left the potential's cell as it was.", "The formation energy leaves out zero-point energy, which matters with so much hydrogen.", "The cohesive energy is relative to free atoms, and not to free molecules.", "An organic compound can lie far above the hull and still keep, since its bonds change only over high barriers.", "The groups are judged by their atoms' distances, and leave out bonds to metals.", "A label such as C1 counts that element's sites, in the structure's order.", "The formation energy is relative to graphite, H₂ molecules, O₂ molecules and N₂ molecules.", "Our list of phases has no other structure of this formula, so none was compared.", "In a crystal of molecules, the gap in r²SCAN+rVV10 was typically 35 to 45% narrower than by G₀W₀ in our tests."], "values": {"formation_energy_eV_per_atom": -0.112, "energy_above_hull_meV_per_atom": 322, "cohesive_energy_eV_per_atom": 5.26, "band_gap_eV": 2.01, "gap_is_direct": false, "least_direct_gap_eV": 2.08, "density_g_per_cm3": 1.49, "volume_Å3_per_atom": 9.79, "magnetic_order": "none", "covalent_groups_of_non_metals_per_formula_unit": {"C17H12N2O4": 1}, "dimensions_of_bonding": 0, "is_polar": false, "nearest_neighbours_Å": {"C–H": 1.08, "C–O": 1.21, "O–N": 1.22, "C–N": 1.32, "C–C": 1.36}, "neighbours": {"C1, C13 and C17": "2 C at 1.39 to 1.50 Å and 1 N at 1.32 to 1.45 Å", "C2, C4, C5, C7, C9, C10, C11, C15 and C16": "1 H at 1.08 Å and 2 C at 1.36 to 1.42 Å (C–C–C 119 to 121°)", "C3 and C12": "3 C at 1.39 to 1.49 Å", "C6": "3 H (2 at 1.09 and 1 at 1.10 Å) and 1 C at 1.50 Å", "C8": "2 O at 1.21 and 1.35 Å (125° apart) and 1 C at 1.49 Å", "C14": "2 C at 1.37 and 1.41 Å and 1 O at 1.40 Å", "H1, H2, H3, H4, H5, H6, H7, H8, H9, H10, H11 and H12": "1 C at 1.08 to 1.10 Å", "O1 and O2": "1 N at 1.22 to 1.23 Å", "O3": "2 C at 1.35 and 1.40 Å (115° apart)", "O4": "1 C at 1.21 Å", "N1": "2 O at 1.22 and 1.23 Å (124° apart) and 1 C at 1.45 Å", "N2": "2 C at 1.32 and 1.36 Å (118° apart)"}, "lowest_mixture_of_other_formulas": [{"formula": "C", "share_of_atoms": 0.471}, {"formula": "(NH4)2CO3·H2O", "space_group": "Pnma", "share_of_atoms": 0.243, "formation_energy_eV_per_atom": -0.855, "structure_is_from": "OQMD"}, {"formula": "NH3·H2O", "space_group": "Pbca", "share_of_atoms": 0.2, "formation_energy_eV_per_atom": -0.675}, {"formula": "H2O", "space_group": "R-3", "share_of_atoms": 0.086, "formation_energy_eV_per_atom": -1.067, "structure_is_from": "the Materials Project"}], "energy_above_that_mixture_meV_per_atom": 322}, "structure": {"cell": {"a": 7.549, "b": 8.032, "c": 12.155, "alpha": 95.17, "beta": 104.26, "gamma": 103.63}, "sites": [["C", "2i", 0.0148, 0.236, 0.0149], ["C", "2i", 0.0292, 0.1718, 0.8218], ["C", "2i", 0.0676, 0.7789, 0.1028], ["C", "2i", 0.1889, 0.2029, 0.0582], ["C", "2i", 0.2043, 0.139, 0.8641], ["C", "2i", 0.2357, 0.884, 0.5627], ["C", "2i", 0.2326, 0.4112, 0.5825], ["C", "2i", 0.2636, 0.7663, 0.1549], ["C", "2i", 0.2726, 0.4758, 0.6969], ["C", "2i", 0.2844, 0.155, 0.9819], ["C", "2i", 0.3227, 0.2625, 0.4251], ["C", "2i", 0.3591, 0.3357, 0.5412], ["C", "2i", 0.3781, 0.8093, 0.5242], ["C", "2i", 0.4344, 0.6049, 0.2647], ["C", "2i", 0.4412, 0.467, 0.7747], ["C", "2i", 0.4521, 0.1898, 0.393], ["C", "2i", 0.4686, 0.6727, 0.3817], ["H", "2i", 0.0348, 0.8406, 0.2698], ["H", "2i", 0.1025, 0.4163, 0.522], ["H", "2i", 0.1205, 0.8884, 0.4897], ["H", "2i", 0.1774, 0.8058, 0.6213], ["H", "2i", 0.1749, 0.5328, 0.7288], ["H", "2i", 0.1929, 0.2651, 0.3633], ["H", "2i", 0.2472, 0.2164, 0.1501], ["H", "2i", 0.2802, 0.1016, 0.8055], ["H", "2i", 0.3035, 0.0143, 0.6111], ["H", "2i", 0.4213, 0.1304, 0.0146], ["H", "2i", 0.429, 0.1302, 0.3052], ["H", "2i", 0.4715, 0.5142, 0.8655], ["O", "2i", 0.028, 0.7289, 0.804], ["O", "2i", 0.2236, 0.6593, 0.9434], ["O", "2i", 0.2646, 0.6115, 0.1887], ["O", "2i", 0.402, 0.8874, 0.1731], ["N", "2i", 0.085, 0.7137, 0.9051], ["N", "2i", 0.3397, 0.7438, 0.4148]], "relaxed_in": "r²SCAN+rVV10", "before_relaxation": {"source": "a measured one from the Crystallography Open Database", "space_group": "P-1", "cell": {"a": 7.666, "b": 8.133, "c": 12.387, "alpha": 95.98, "beta": 105.39, "gamma": 100.75}, "sites": [["C", "2i", 0.0146, 0.2352, 0.015], ["C", "2i", 0.0382, 0.1803, 0.8271], ["C", "2i", 0.0638, 0.7769, 0.1012], ["C", "2i", 0.1888, 0.2042, 0.0606], ["C", "2i", 0.2135, 0.1496, 0.8717], ["C", "2i", 0.2292, 0.889, 0.5589], ["C", "2i", 0.2371, 0.4128, 0.5777], ["C", "2i", 0.2595, 0.765, 0.1563], ["C", "2i", 0.2735, 0.4753, 0.69], ["C", "2i", 0.2882, 0.1612, 0.9874], ["C", "2i", 0.3316, 0.265, 0.423], ["C", "2i", 0.364, 0.3363, 0.538], ["C", "2i", 0.372, 0.8114, 0.5235], ["C", "2i", 0.435, 0.6079, 0.269], ["C", "2i", 0.4408, 0.4645, 0.7687], ["C", "2i", 0.4602, 0.1919, 0.3931], ["C", "2i", 0.4666, 0.6751, 0.3845], ["H", "2i", 0.0118, 0.828, 0.2526], ["H", "2i", 0.1245, 0.421, 0.5255], ["H", "2i", 0.1268, 0.8888, 0.4917], ["H", "2i", 0.1815, 0.8231, 0.6109], ["H", "2i", 0.1864, 0.5261, 0.7154], ["H", "2i", 0.2204, 0.2687, 0.3675], ["H", "2i", 0.2391, 0.2122, 0.1403], ["H", "2i", 0.2825, 0.1204, 0.8222], ["H", "2i", 0.2857, 0.0059, 0.5972], ["H", "2i", 0.4079, 0.1396, 0.017], ["H", "2i", 0.4387, 0.1427, 0.3164], ["H", "2i", 0.4665, 0.5073, 0.8469], ["O", "2i", 0.0332, 0.7353, 0.8078], ["O", "2i", 0.2246, 0.6582, 0.945], ["O", "2i", 0.2649, 0.6148, 0.1923], ["O", "2i", 0.3913, 0.88, 0.1735], ["N", "2i", 0.088, 0.7161, 0.9069], ["N", "2i", 0.3362, 0.7478, 0.4154]]}}, "measured": ["Measured at 153 K: a = 7.666 Å, b = 8.133 Å, c = 12.387 Å, α = 95.98°, β = 105.39° and γ = 100.75° (Acta Crystallographica E, 2007; COD 2215847). The relaxed volume is 5.0% smaller. In the measured cell, the relaxed fractional coordinates put every atom but H within 0.12 Å of its measured place, and every H within 0.24 Å. A measured place of H is often rough, above all where it was found with X-rays, which hardly see H and put it too near the atom that it is bonded to."], "notes_on_the_results": {"notes": ["DFT reaches this structure both by itself and after a learned potential has taken the relaxation's first steps. No distortion of lower symmetry was looked for, except any that an order of spins or orbitals brings, so the crystal may be unstable against one.", "Its volume ends 5% smaller than in the measured structure from which it began. The calculation leaves out thermal and zero-point expansion.", "The strongest bonds, judged by their lengths, form separate C₁₇H₁₂O₄N₂ groups, and the shortest contact between those is H–H at 2.28 Å. Between atoms other than H it is O–O at 3.11 Å.", "No moments survive from a start with parallel spins.", "The band gap is indirect, from the zone-boundary point k = (0, 0, 0.5) to the zone-boundary point k = (−0.5, 0.5, 0.5). The least direct gap lies at a point near k = (−0.06, 0.2, 0.13). Here k is in the reciprocal axes of the conventional cell."]}, "run_times": {"relaxation_and_ground_state": ["The learned potential PET-MAD, first guess at the structure, which DFT may not use (70 atoms): 66 s on 4 vCPUs (AMD EPYC).", "r²SCAN+rVV10 single point, 2 runs (70 atoms, 18 k-points, spin-polarised): 22 to 39 s each on 16 vCPUs (Intel Xeon).", "r²SCAN+rVV10 relaxation, 4 runs (70 atoms): from 11 s (18 k-points, 2 steps) to 87 s (18 k-points, 14 steps) on 16 vCPUs, summing to 2.9 min.", "r²SCAN+rVV10 single point with band energies, 2 runs (70 atoms, 18 k-points): 37 s (bands at 96 k-points) and 53 s (bands at 59 k-points) on 16 vCPUs.", "Together these used 92 vCPU-minutes."]}}